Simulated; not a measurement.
{"formula": "TmNiSb", "space_group": "F-43m", "property": "orbital make-up of the electronic states", "method": {"name": "r²SCAN, with Löwdin's projections of the states", "program": "our DFT code", "known_error": "In our tests on 61 crystals, our DFT code and VASP agreed within 0.05 eV on a centre and 1 point on a share nine times in ten, but another choice of orbitals often changes a share by 10 to 60% of itself, and typically moves a centre by 0.1 eV, or by 0.3 for an early metal's d and 0.7 for a metal's p."}, "notes": ["Our DFT code projects the states on free atoms' orbitals, made orthogonal by Löwdin's method, and our own script averages over energy, so counts and shares are approximate.", "A shell's centre is the mean energy of the middle 80% of its filled states, over all its element's atoms, and its marks are the means around their 10% and 90% points. Its count includes its share of the bonds, so a formally empty shell has one too.", "Energies are from the valence-band top, and states are counted down to −12 eV, or −17 for Tm 5d, Sb 5s and Sb 5p. A shell may have gaps between its marks, so its centre is a mean and needn't be a level. Weight in a distant band can pull a mark far out, and the centre too.", "The shares of the highest filled and the lowest empty state are means over any states that are degenerate with them. Those within 0.3 eV can differ, since a flatter band nearby can outweigh that state.", "The rest of the states lies in shells that aren't named, such as most elements' outer s, or in no orbital, as between the atoms. Most metals' empty p shells aren't projected on, so their neighbours' counts and shares take in part of that weight.", "The d shell of Tm is wide enough to take in part of the neighbours' states, so its weight in the filled states can be too high.", "These states are calculated without spin–orbit coupling, which would split Sb 5p.", "The remaining notes are on the crystal's structure and ground state.", "Tm is calculated as trivalent, with its 4f electrons held in the core, so their moment and levels are left out. Its PAW file is pslibrary's, regenerated with an added f projector that was set by agreement with VASP.", "Tm's empty 4f level may really lie below the conduction band, and narrow the gap.", "The ground state's values with spin–orbit coupling are our DFT code's without it, plus the changes that VASP finds in r²SCAN, since our DFT code can't add it with our PAW files that hold 4f electrons in the core."], "caution": "The crystal's structure or ground state is in some doubt; see the notes after the results.", "values": {"filled_shells": {"Tm 5d": {"electrons_per_atom": 2.3, "centre_eV": -2.84, "lower_mark_eV": null, "upper_mark_eV": -0.8}, "Ni 3d": {"electrons_per_atom": 8.9, "centre_eV": -1.95, "lower_mark_eV": -3.2, "upper_mark_eV": -1.2}, "Sb 5s": {"electrons_per_atom": 1.5, "centre_eV": -10.14, "lower_mark_eV": -10.8, "upper_mark_eV": -7.9}, "Sb 5p": {"electrons_per_atom": 3.7, "centre_eV": -3.47, "lower_mark_eV": -5.3, "upper_mark_eV": -1.2}}, "shares_within_0.3_eV_of_the_valence_band_top_percent": {"Tm 5d": 61, "Sb 5p": 20, "Ni 3d": 12, "the rest": 7}, "shares_within_0.3_eV_of_the_conduction_band_bottom_percent": {"Tm 5d": 43, "Ni 3d": 38, "Sb 5p": 13, "the rest": 5}, "shares_of_the_highest_filled_state_percent": {"Tm 5d": 73, "Sb 5p": 15, "Ni 3d": 4, "the rest": 8}, "shares_of_the_lowest_empty_state_percent": {"Ni 3d": 44, "Tm 5d": 41, "Sb 5p": 12, "the rest": 3}}, "structure": {"cell": {"a": 6.247}, "sites": [["Tm", "4a", 0, 0, 0], ["Ni", "4c", 0.25, 0.25, 0.25], ["Sb", "4b", 0.5, 0.5, 0.5]], "relaxed_in": "r²SCAN", "starting_structure": "a measured one from the Crystallography Open Database"}, "ground_state": {"method": "r²SCAN", "program": "our DFT code", "energy_above_hull_meV_per_atom": 0, "magnetic_order_without_4f_moments": "none"}, "notes_on_the_results": {"notes": ["Part of Tm 5d lies far down, among the s bands, which pull its lower mark down to −7.9 eV, so that isn't given as a value.", "The remaining notes are on the crystal's structure and ground state.", "Without spin–orbit coupling, a narrow gap in r²SCAN of a compound of Sb, Te, Hg or Tl can be too wide as well as too narrow."]}, "run_times": {"this_property": ["Our DFT code, r²SCAN single point with density of states (3 atoms, 8×8×8 k-mesh, 15×15×15 k-mesh for the density of states): 9 s on 4 vCPUs (AMD EPYC)."]}}